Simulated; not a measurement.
{"formula": "K2Al2O3F2", "space_group": "C2/m", "property": "lattice thermal conductivity", "of": {"temperature_K": 300}, "method": {"name": "harmonic phonons by finite displacements in r²SCAN", "program": "Our DFT code for the forces and phonopy 4.13 for the interpolation, with our own scripts for the force constants and sums", "known_error": "In our tests of r²SCAN, 11 of 136 crystals with a measured structure had an imaginary mode, and in 7 crystals whose lowest mode was at 20i to 73i cm⁻¹, VASP's lay within 9 cm⁻¹ of it."}, "notes": ["Wavevectors q are in the reciprocal axes of the conventional cell.", "The remaining notes are on the crystal's structure and ground state.", "The gap in r²SCAN is typically 20 to 30% too narrow, by our tests."], "caution": "Some of these results are doubtful; see the notes after them.", "structure": {"cell": {"a": 11.251, "b": 8.147, "c": 6.087, "beta": 91.72}, "sites": [["K", "4i", 0.1002, 0, 0.7421], ["K", "4i", 0.3387, 0, 0.3311], ["Al", "8j", 0.1257, 0.2982, 0.1468], ["O", "4e", 0.25, 0.25, 0], ["O", "4g", 0, 0.2363, 0], ["O", "4i", 0.3762, 0, 0.7646], ["F", "8j", 0.1318, 0.1834, 0.388]], "relaxed_in": "r²SCAN", "starting_structure": "a calculated one from the Materials Project"}, "values": {"conductivity_W_per_m_K": null}, "ground_state": {"method": "r²SCAN", "program": "our DFT code", "energy_above_hull_meV_per_atom": 23, "magnetic_order": "none"}, "notes_on_the_results": {"notes": ["No conductivity was calculated, since the Boltzmann equation needs every phonon to be real.", "There are imaginary modes at 1 of the 6 wavevectors that were calculated. The lowest calculated mode is 32i cm⁻¹ at the zone-boundary point q = (1, 0, 0). It has 51% of its kinetic energy on F, 29% on O and 12% on K. F moves furthest. So the crystal would distort at 0 K, unless zero-point motion prevents it. Heat can make such a structure stable, which harmonic phonons can't show."]}, "run_times": {"this_property": ["Our DFT code, r²SCAN single point, 35 runs (18 atoms, 48 k-points): 15 to 29 s each on 4 vCPUs, summing to 12 min.", "Our DFT code, r²SCAN single point, 103 runs (36 atoms, 24 k-points): 9 to 16 s each on 16 vCPUs, summing to 21 min.", "Our DFT code, r²SCAN DFPT permittivity and Born charges with their ground state (18 atoms, 32 k-points, further k-points of its own for the field's response): 12 s on 16 vCPUs (AMD EPYC).", "phonopy, phonon spectrum and thermal properties from given force constants (18 atoms): 11 s on 4 vCPUs (Intel Xeon).", "phonopy, phonon density of states from given force constants (18 atoms): 4 s on 4 vCPUs (Intel Xeon).", "Together these used 6.5 vCPU-hours."]}}